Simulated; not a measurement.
{"material": "amorphous SiO₂/largely crystalline HfO₂ with an oxide layer of 75% Ga and 25% Mo", "family": "dipole layers between amorphous silica and largely crystalline hafnia", "design": {"dopant": "Mo", "codopant": "Ga", "share": 75}, "added_cations_1e14_per_cm2": {"Ga": 5.44, "Mo": 1.81}, "method": "Learned potentials made this structure. NEP89 quenched the two films, and PET-MAD relaxed them, and then, with every mass set to 25 u, melted the middle of the stack at 5000 K, held it at 3200 K for 4.5 ps, cooled it to 1400 K in 9 ps and then to 100 K, and relaxed it. r²SCAN at 500 eV (PAW, Γ point, dipole correction) then relaxed it for up to 12 steps, towards 0.12 eV/Å. Atoms tagged 0 stayed where the potentials put them, and those tagged 2 moved as one body. The undoped stacks' and crystalline oxides' values were calculated beforehand in the DFT code, with the same PAW files. A threshold shift is the vacuum step of a blank, which is the same stack with a layer of HfO₂, less this stack's.", "check_against_measurements": "This method missed its check: for six elements, differences between mean shifts were 0.32 V off, where 0.25 was allowed and predicting no change gives 0.44. That supports a large change's direction, and not its size. The other quantities are unchecked. No measured shift was compared for Ga. No measured shift was compared for Mo.", "limits": "There is no silicon channel, gate metal or fixed charge, and the layer was put at the interface by hand. The potentials have no explicit long-range electrostatics. PET-MAD's energies favour large dipoles more than r²SCAN's do, so it probably exaggerates differences between layers. The slab's free faces can set its gap. The melt's height is fixed by an assumed volume for each oxide, which the added thickness mostly repeats.", "note": "This is one small glass. Its step scatters from glass to glass by 0.6 to 1.2 V, depending on the layer, so only the mean of many is a prediction. A state's shares are as the DFT code divides it among the atoms, and another division would give other shares.", "zero_of_the_shifts": "The blank only adds HfO₂ to HfO₂, which should shift nothing, yet its vacuum step lies 0.26 ± 0.05 V from that of the stack with no layer, for an unknown cause. So the zero of these shifts is unsure by about that much, and those from the blank were mostly more negative than the measured ones.", "threshold_shift_of_all_cells_V": {"mean": 0.204, "standard_error": 0.068, "cells": 126, "mean_from_the_stack_with_no_layer": 0.467}, "r2SCAN": {"vacuum_step_hafnia_less_silica_eV": -1.981, "slab_gap_eV": 2.563, "highest_filled_state_shares": {"Si": 0.0, "O": 0.93, "Hf": 0.04, "Ga": 0.02, "Mo": 0.0}, "lowest_empty_state_shares": {"Si": 0.0, "O": 0.4, "Hf": 0.03, "Ga": 0.02, "Mo": 0.54}, "threshold_shift_V": 0.203, "largest_force_left_eV_per_angstrom": 0.097, "dopants": {"Ga": {"effective_coordination_number": 4.16, "oxygen_bond_angstrom": 1.873, "share_of_its_oxygens_on_Si": 0.38, "share_of_its_oxygens_on_Hf": 0.48}, "Mo": {"effective_coordination_number": 3.84, "oxygen_bond_angstrom": 1.781, "share_of_its_oxygens_on_Si": 0.12, "share_of_its_oxygens_on_Hf": 0.5}}, "Si_O_Si_bridges": 43, "oxygens_on_one_Si": 10, "O_O_bonds": 0}, "structure_from_the_learned_potentials": {"cell_angstrom": [10.5, 10.5, 29.0], "elements": "Si O O Si O O O O O O O O O O Si O O O O Si O Si O Si O O O Si O O Si O Si Si O O O O O Si O O Si Si Si Si Si O O O O O O Si Si O O O Si Si Si Si O O O O O O Si Si O O O O O Hf O O Hf Hf O O O Hf Hf O Hf O Hf O O Hf O O O O O O O O O O Hf Hf O Hf O Hf Hf Hf O O Hf O O O O O O O O Hf O O O O O O Hf O O Hf O Hf Hf O Hf O Hf Hf Hf O O O O Ga O O Ga O O O Ga O O O Mo Mo Ga O O O O Ga O Ga O", "tags": "01100000110010110111111101010010011001101110101111100110110000110000011012222112121222122211122222122121112111112111221112112121122211112221212211111111111111111111111", "positions_angstrom": [[5.218, 5.362, 7.92], [1.097, 5.927, 10.75], [7.657, 3.606, 8.911], [4.324, 3.213, 6.031], [1.137, 1.319, 5.847], [6.629, 0.207, 6.049], [0.399, 10.289, 8.001], [4.559, 6.758, 7.361], [2.552, 3.661, 10.12], [3.055, 10.361, 13.488], [2.836, 3.386, 5.389], [2.194, 7.564, 6.577], [0.96, 8.392, 9.847], [7.838, 1.337, 8.167], [2.121, 2.348, 9.215], [8.091, 5.741, 9.973], [4.456, 1.588, 6.16], [8.991, 9.244, 9.589], [4.675, 7.538, 12.025], [8.544, 8.824, 11.103], [5.553, 5.587, 9.54], [4.01, 10.217, 9.205], [3.099, 1.058, 9.266], [6.055, 2.38, 11.853], [0.028, 6.51, 5.429], [6.943, 8.492, 11.042], [10.154, 7.907, 7.582], [0.648, 7.432, 11.113], [5.563, 3.87, 5.155], [4.366, 4.037, 7.454], [10.287, 2.826, 10.593], [4.326, 9.26, 6.208], [7.028, 4.199, 5.857], [8.828, 4.748, 8.887], [8.288, 7.705, 14.099], [3.38, 8.829, 8.573], [7.637, 2.713, 6.065], [4.582, 9.786, 10.641], [4.658, 1.741, 12.451], [1.472, 2.885, 6.126], [2.838, 5.052, 12.412], [5.294, 3.896, 14.045], [5.467, 8.859, 11.621], [0.607, 7.782, 6.259], [1.798, 4.538, 11.295], [0.201, 0.11, 6.38], [7.584, 6.287, 13.812], [6.172, 3.928, 11.383], [9.579, 7.601, 11.494], [7.187, 2.01, 12.942], [2.882, 7.55, 14.333], [1.792, 2.91, 7.717], [9.182, 0.542, 6.068], [6.683, 5.353, 10.787], [7.662, 2.112, 9.544], [9.522, 5.233, 7.478], [6.372, 1.64, 10.398], [0.794, 1.759, 9.94], [10.381, 8.952, 8.814], [7.81, 1.194, 6.565], [5.103, 0.162, 6.601], [3.623, 8.076, 7.148], [10.118, 4.052, 9.55], [8.782, 10.007, 12.153], [5.194, 0.178, 8.209], [0.514, 9.245, 5.544], [6.644, 5.122, 7.152], [0.252, 3.848, 5.652], [9.777, 5.136, 5.891], [4.527, 0.49, 13.512], [0.571, 3.55, 11.843], [8.309, 4.967, 5.169], [2.208, 2.284, 18.801], [5.416, 8.469, 22.02], [5.417, 5.75, 21.836], [1.919, 7.004, 23.418], [1.918, 5.751, 21.836], [5.16, 10.203, 17.987], [8.868, 5.835, 19.78], [5.414, 1.749, 23.409], [7.164, 9.758, 20.151], [3.664, 0.456, 23.774], [5.313, 7.389, 18.158], [7.165, 9.586, 22.306], [0.166, 4.342, 22.323], [1.913, 3.224, 22.027], [3.724, 8.715, 18.367], [7.163, 2.896, 23.843], [8.913, 1.749, 23.412], [8.916, 3.227, 22.031], [7.565, 1.076, 17.744], [3.693, 3.618, 18.375], [7.403, 1.824, 20.025], [7.165, 8.15, 23.84], [1.909, 0.5, 21.822], [8.92, 5.755, 21.842], [8.913, 0.502, 21.823], [1.918, 8.471, 22.019], [0.298, 4.55, 20.183], [0.164, 2.895, 23.845], [5.414, 0.498, 21.822], [3.987, 3.324, 16.383], [3.666, 4.339, 22.316], [1.7, 0.588, 19.719], [10.32, 1.654, 19.21], [5.551, 6.144, 19.7], [3.667, 8.152, 23.838], [1.968, 6.076, 19.664], [7.039, 3.224, 18.572], [0.33, 3.451, 18.483], [4.274, 5.883, 16.085], [6.769, 3.419, 16.403], [5.417, 7.002, 23.418], [6.904, 8.698, 16.263], [3.631, 4.684, 20.143], [3.676, 10.179, 20.111], [7.163, 0.454, 23.779], [3.669, 5.707, 23.791], [9.423, 9.362, 17.679], [0.08, 9.782, 20.136], [1.924, 4.742, 18.12], [3.667, 9.587, 22.302], [7.097, 4.548, 20.227], [1.87, 9.802, 18.24], [7.167, 5.708, 23.796], [2.001, 7.35, 17.772], [8.917, 8.473, 22.028], [5.116, 2.309, 18.932], [8.74, 0.312, 19.407], [5.416, 3.223, 22.024], [0.174, 5.708, 23.799], [1.913, 1.749, 23.41], [7.027, 6.048, 12.298], [5.652, 0.576, 19.756], [6.396, 0.114, 16.392], [7.375, 7.008, 19.681], [0.168, 9.589, 22.304], [0.161, 0.454, 23.779], [8.919, 7.006, 23.424], [9.026, 8.841, 15.609], [7.166, 4.341, 22.321], [3.581, 7.288, 19.918], [3.664, 2.896, 23.84], [0.171, 8.152, 23.838], [8.092, 0.053, 15.013], [5.569, 7.392, 16.297], [1.652, 7.963, 12.274], [5.745, 9.891, 12.929], [0.406, 8.583, 18.458], [6.496, 6.085, 15.066], [8.852, 5.182, 14.174], [5.527, 4.722, 18.228], [2.747, 6.97, 16.064], [0.353, 9.086, 14.901], [1.15, 5.856, 15.215], [5.157, 0.768, 14.983], [5.356, 4.286, 15.669], [10.048, 5.307, 15.578], [7.651, 0.323, 13.254], [9.416, 6.612, 16.562], [8.879, 4.24, 18.446], [0.075, 7.034, 19.474], [3.968, 8.481, 16.358], [3.177, 6.794, 12.698], [10.356, 3.768, 16.425], [1.852, 9.045, 13.89], [8.862, 2.082, 10.669]]}, "structure_after_r2SCAN": {"cell_angstrom": [10.5, 10.5, 29.0], "elements": "Si O O Si O O O O O O O O O O Si O O O O Si O Si O Si O O O Si O O Si O Si Si O O O O O Si O O Si Si Si Si Si O O O O O O Si Si O O O Si Si Si Si O O O O O O Si Si O O O O O Hf O O Hf Hf O O O Hf Hf O Hf O Hf O O Hf O O O O O O O O O O Hf Hf O Hf O Hf Hf Hf O O Hf O O O O O O O O Hf O O O O O O Hf O O Hf O Hf Hf O Hf O Hf Hf Hf O O O O Ga O O Ga O O O Ga O O O Mo Mo Ga O O O O Ga O Ga O", "tags": "01100000110010110111111101010010011001101110101111100110110000110000011012222112121222122211122222122121112111112111221112112121122211112221212211111111111111111111111", "positions_angstrom": [[5.218, 5.362, 7.92], [1.095, 5.907, 10.718], [7.642, 3.603, 8.923], [4.324, 3.213, 6.031], [1.137, 1.319, 5.847], [6.629, 0.207, 6.049], [0.399, 10.289, 8.001], [4.559, 6.758, 7.361], [2.553, 3.645, 10.106], [3.048, 10.372, 13.419], [2.836, 3.386, 5.389], [2.194, 7.564, 6.577], [0.971, 8.376, 9.816], [7.838, 1.337, 8.167], [2.115, 2.336, 9.204], [8.073, 5.762, 9.918], [4.456, 1.588, 6.16], [8.998, 9.257, 9.583], [4.696, 7.528, 11.962], [8.549, 8.814, 11.083], [5.53, 5.6, 9.529], [4.006, 10.217, 9.193], [3.089, 1.049, 9.258], [6.046, 2.388, 11.814], [0.028, 6.51, 5.429], [6.95, 8.493, 11.003], [10.154, 7.907, 7.582], [0.644, 7.41, 11.067], [5.563, 3.87, 5.155], [4.366, 4.037, 7.454], [10.282, 2.821, 10.586], [4.326, 9.26, 6.208], [7.028, 4.199, 5.857], [8.815, 4.741, 8.869], [8.289, 7.683, 13.988], [3.38, 8.829, 8.573], [7.637, 2.713, 6.065], [4.584, 9.8, 10.628], [4.643, 1.75, 12.384], [1.472, 2.885, 6.126], [2.848, 5.052, 12.372], [5.283, 3.902, 13.878], [5.478, 8.859, 11.577], [0.607, 7.782, 6.259], [1.801, 4.523, 11.272], [0.201, 0.11, 6.38], [7.608, 6.256, 13.714], [6.172, 3.921, 11.322], [9.579, 7.58, 11.454], [7.171, 2.028, 12.916], [2.916, 7.576, 14.224], [1.792, 2.91, 7.717], [9.182, 0.542, 6.068], [6.675, 5.346, 10.73], [7.668, 2.103, 9.542], [9.522, 5.233, 7.478], [6.379, 1.618, 10.385], [0.782, 1.758, 9.922], [10.381, 8.952, 8.814], [7.81, 1.194, 6.565], [5.103, 0.162, 6.601], [3.623, 8.076, 7.148], [10.094, 4.048, 9.554], [8.79, 9.985, 12.144], [5.194, 0.178, 8.209], [0.514, 9.245, 5.544], [6.644, 5.122, 7.152], [0.252, 3.848, 5.652], [9.777, 5.136, 5.891], [4.519, 0.496, 13.434], [0.576, 3.544, 11.832], [8.309, 4.967, 5.169], [2.196, 2.242, 18.628], [5.393, 8.431, 21.836], [5.394, 5.712, 21.651], [1.896, 6.966, 23.233], [1.895, 5.713, 21.651], [5.169, 10.135, 17.852], [8.854, 5.784, 19.592], [5.391, 1.711, 23.225], [7.153, 9.726, 19.979], [3.641, 0.418, 23.589], [5.297, 7.337, 18.014], [7.142, 9.549, 22.122], [0.143, 4.304, 22.139], [1.89, 3.186, 21.843], [3.716, 8.677, 18.231], [7.14, 2.858, 23.659], [8.89, 1.711, 23.227], [8.893, 3.189, 21.846], [7.548, 1.044, 17.595], [3.678, 3.57, 18.184], [7.383, 1.795, 19.856], [7.142, 8.113, 23.655], [1.886, 0.463, 21.638], [8.897, 5.717, 21.657], [8.89, 0.464, 21.638], [1.895, 8.433, 21.835], [0.286, 4.496, 19.997], [0.141, 2.858, 23.66], [5.391, 0.46, 21.637], [3.954, 3.3, 16.186], [3.643, 4.301, 22.132], [1.682, 0.549, 19.535], [10.318, 1.603, 19.026], [5.542, 6.083, 19.526], [3.644, 8.115, 23.654], [1.954, 6.023, 19.49], [7.026, 3.179, 18.377], [0.323, 3.4, 18.294], [4.283, 5.862, 15.92], [6.756, 3.362, 16.228], [5.394, 6.965, 23.234], [6.903, 8.65, 16.139], [3.614, 4.63, 19.959], [3.652, 10.137, 19.94], [7.14, 0.416, 23.594], [3.646, 5.67, 23.606], [9.41, 9.324, 17.542], [0.066, 9.736, 19.966], [1.912, 4.699, 17.934], [3.644, 9.549, 22.118], [7.075, 4.507, 20.044], [1.854, 9.751, 18.072], [7.144, 5.67, 23.612], [1.989, 7.297, 17.624], [8.894, 8.436, 21.844], [5.101, 2.257, 18.714], [8.731, 0.278, 19.239], [5.393, 3.185, 21.84], [0.151, 5.67, 23.615], [1.89, 1.711, 23.226], [7.011, 6.041, 12.226], [5.647, 0.551, 19.586], [6.391, 0.066, 16.257], [7.368, 6.954, 19.49], [0.145, 9.551, 22.12], [0.138, 0.416, 23.595], [8.896, 6.968, 23.24], [9.03, 8.808, 15.488], [7.143, 4.303, 22.137], [3.553, 7.242, 19.768], [3.641, 2.859, 23.655], [0.148, 8.114, 23.653], [8.102, 0.035, 14.937], [5.575, 7.35, 16.161], [1.654, 7.958, 12.208], [5.749, 9.894, 12.883], [0.398, 8.534, 18.299], [6.54, 6.028, 14.974], [8.887, 5.162, 14.012], [5.508, 4.676, 18.042], [2.748, 6.937, 15.919], [0.364, 9.055, 14.811], [1.202, 5.824, 15.038], [5.143, 0.789, 14.902], [5.343, 4.253, 15.509], [10.094, 5.288, 15.404], [7.644, 0.342, 13.187], [9.462, 6.579, 16.41], [8.868, 4.181, 18.275], [0.06, 6.989, 19.321], [3.977, 8.451, 16.232], [3.182, 6.8, 12.6], [10.356, 3.746, 16.249], [1.859, 9.05, 13.795], [8.862, 2.07, 10.671]]}, "run_times": ["melt and quench of 2 cells with the learned potential PET-MAD, 64 runs (167 atoms): 2,276 to 6,122 s each on 4 vCPUs (AMD EPYC, Intel Xeon).", "r²SCAN relaxation, 128 runs (167 atoms): 87 to 890 s each on 16 vCPUs (AMD EPYC, Intel Xeon).", "HSE06 single point, 4 runs (167 atoms): 673 to 1,024 s each on 16 vCPUs (AMD EPYC, Intel Xeon)."]}